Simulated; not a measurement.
{"material": "amorphous MgAl₂O₄", "defect": "holes trapped by the film itself, singly and as a closed-shell pair", "method": "These results are calculated by density functional theory, in the hybrid HSE06 unless a key names another functional. The film is modelled by 6 periodic cells, with no surface, which were chosen from 8 for a low energy and a wide gap. First the learned potential PET-MAD-S 1.6 quenched them from the melt at about 60 K/ps, with springs to keep hot anions from pairing. r²SCAN then aged each by keeping whichever of over 100 local disturbances lowered it, and r²SCAN+rVV10 relaxed it to zero stress. Plain r²SCAN then relaxed its atoms once more. Each site is one cell, with the deepest trap that was found in it at each charge. A pair can lie elsewhere than a single carrier, or switch several bonds, so U needn't be one trap's. Our plane-wave PAW DFT code relaxed each charge at fixed volume and spin, first in r²SCAN (500 eV) from distorted starts and from the neighbouring charges' structures, and then in HSE06 (450 eV) from the best of those, at the k-point (¼, ¼, ¼), with Γ too for the band edges. Spin–orbit coupling and zero-point motion are left out. Charged cells have Kumagai and Oba's correction, and vertical levels that of Gake et al., both in our own code, with the film's dielectric constants from perturbation theory in r²SCAN, at Γ in one to three of its cells.", "known_error": "In our tests, mostly on vacancies, H and main-group guests in oxides and nitrides, a site's thermodynamic level in HSE06 moved by 0.05 eV in VASP at the same structures (root mean square), by 0.2 in a cell four times as large, and by 0.2 with 60% more starts, which moved a mean of six sites by 0.1. Most hardly moved, and a few by 1 eV or more. Those starts moved HSE06's vertical levels by 0.4 eV, and formation energies in both HSE06 and r²SCAN by 0.2, apart from two sites in Si₃N₄. Where we compared them, HSE06's gaps of such cells lay from about 1.5 eV under measured ones (SiO₂ and AlN) to about 1 over (Nb₂O₅), so whether a level near an edge is in a real film's gap isn't settled.", "check_against_measurements": "In HSE06, eleven vertical levels in amorphous oxides were 0.9 eV from measured absorption, photoemission and detrapping energies (root mean square), which misses our bar of 0.6, though an absorption also has the attraction that these leave out. The error in a change was 1.2 eV, against 2.1 for predicting none. HSE06's thermodynamic levels in two silicate glasses failed against redox potentials in melts: under 80% of pairs were in order, and changes were worse than predicting none. A melt compensates each charge and these cells don't, and the errors follow the defect's charge, by about 1 eV for each unit.", "definitions": "A level is the Fermi level at which two relaxed charges are equal in energy, whatever barrier lies between them. A vertical level keeps the atoms of its first charge, and has no attraction between electron and hole. Each method's edges are its own highest filled and lowest empty levels of the same cell with nothing added. They can be tail states, and they and the film's own traps can lie on the miscoordinated atoms that a fast quench leaves. U is the level at which a charge gains an electron less that at which it loses one. A carrier counts as spread if under about half of it lies in a sphere of 15 atoms' volume. So small a cell can't hold a shallow, hydrogen-like state. A state with no unpaired electron is spin-restricted. Each method has its own state of each charge, which is the lowest that it found, except that one with a spread carrier has to be 0.7 eV lower to count. Charges that weren't tried can be lower, as the film itself can trap further carriers. A bond is any contact within 0.45 Å of the covalent radii's sum that no third atom bridges at over 80°.", "charges_tried": ["+2", "+1", "0"], "sites": 6, "levels": [{"charges": "+2/+1", "above_valence_edge_in_hse06_ev": {"mean": 0.8, "standard_deviation": 0.29, "sites": 6}, "below_conduction_edge_in_hse06_ev": {"mean": 4.38, "standard_deviation": 0.37, "sites": 6}, "above_valence_edge_by_site_in_hse06_ev": [0.67, 0.46, 0.78, 0.85, 1.32, 0.71], "above_valence_edge_in_r2scan_ev": {"mean": -0.35, "standard_deviation": 0.31, "sites": 6}}, {"charges": "+1/0", "above_valence_edge_in_hse06_ev": {"mean": 0.69, "standard_deviation": 0.19, "sites": 6}, "below_conduction_edge_in_hse06_ev": {"mean": 4.48, "standard_deviation": 0.27, "sites": 6}, "above_valence_edge_by_site_in_hse06_ev": [0.77, 0.45, 0.65, 1.0, 0.73, 0.55], "above_valence_edge_in_r2scan_ev": {"mean": -0.02, "standard_deviation": 0.14, "sites": 6}}, {"charges": "+2/0", "above_valence_edge_in_hse06_ev": {"mean": 0.75, "standard_deviation": 0.2, "sites": 6}, "below_conduction_edge_in_hse06_ev": {"mean": 4.43, "standard_deviation": 0.29, "sites": 6}, "above_valence_edge_by_site_in_hse06_ev": [0.72, 0.46, 0.72, 0.93, 1.02, 0.63], "above_valence_edge_in_r2scan_ev": {"mean": -0.19, "standard_deviation": 0.2, "sites": 6}}], "vertical_levels": [{"from_charge": "+2", "to_charge": "+1", "above_valence_edge_in_hse06_ev": {"mean": 5.33, "standard_deviation": 0.01, "sites": 2}, "below_conduction_edge_in_hse06_ev": {"mean": 0.02, "standard_deviation": 0.01, "sites": 2}, "above_valence_edge_by_site_in_hse06_ev": [5.33, 5.32, null, null, null, null], "notes_on_hse06": ["At 4 of the 6 sites there is no value, as a carrier lay away from the defect, the orbital nearest the gap wasn't the defect's, the changed state wasn't found on it, or a calculation failed. The mean leaves such sites out."]}, {"from_charge": "+1", "to_charge": "0", "above_valence_edge_in_hse06_ev": {"mean": 2.66, "standard_deviation": 0.38, "sites": 6}, "below_conduction_edge_in_hse06_ev": {"mean": 2.52, "standard_deviation": 0.44, "sites": 6}, "above_valence_edge_by_site_in_hse06_ev": [2.83, 1.98, 3.05, 2.71, 2.85, 2.51]}], "u_by_charge_in_hse06_ev": {"+1": {"mean": -0.11, "standard_deviation": 0.27, "sites": 6}}, "states_in_hse06": [{"charge": "+2", "sites_by_where_its_carriers_lie": {"bound": 6}, "sites_where_it_is_the_lowest_of_the_charges_tried_somewhere_in_the_gap": 6, "sites_by_unpaired_electrons": {"0": 6}, "sites_with_a_new_bond_between_anions": {"O–O": 6}}, {"charge": "+1", "sites_by_where_its_carriers_lie": {"bound": 6}, "sites_where_it_is_the_lowest_of_the_charges_tried_somewhere_in_the_gap": 2, "sites_by_unpaired_electrons": {"1": 6}, "sites_by_element_with_most_spin": {"O": 6}}, {"charge": "0", "sites_where_it_is_the_lowest_of_the_charges_tried_somewhere_in_the_gap": 6, "sites_by_unpaired_electrons": {"0": 6}}], "film": {"cells": 6, "atoms_in_a_cell": {"Al": 30, "Mg": 15, "O": 60}, "atoms_of_all_its_cells_by_number_of_bonds_in_r2scan": {"Al": {"4": 115, "5": 57, "6": 8}, "Mg": {"4": 20, "5": 57, "6": 13}, "O": {"2": 4, "3": 202, "4": 148, "5": 6}}, "density_in_r2scan_rvv10_g_per_cm3": 3.08, "static_dielectric_constant_in_r2scan": 8.49, "electronic_dielectric_constant_in_r2scan": 2.8, "gap_in_hse06_ev": 5.17, "gap_in_r2scan_ev": 4.1}, "run_times": ["a batch of r²SCAN relaxations in our DFT code, 71 runs (105 atoms): 10 to 399 s each on 16 vCPUs (AMD EPYC).", "a batch of r²SCAN single points in our DFT code, 6 runs (105 atoms): 8 to 11 s each on 16 vCPUs (AMD EPYC).", "a batch of HSE06 relaxations in our DFT code, 38 runs (105 atoms): 55 to 1,715 s each on 16 vCPUs (AMD EPYC).", "a batch of HSE06 single points in our DFT code, 12 runs (105 atoms): 19 to 246 s each on 16 vCPUs (AMD EPYC)."]}